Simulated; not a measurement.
{"formula": "Li2V(AsO4)(CO3)", "space_group": "P2_1/m", "property": "effective masses", "method": {"name": "r²SCAN without spin–orbit coupling or phonons, as the bare bands' conductivity masses, averaged over each edge's carriers at 300 K", "program": "The DFT code and BoltzTraP2 26.3.1"}, "notes": ["A carrier's mass is the harmonic mean over directions.", "The distance to the next band is the least at one k-point, among the states within 0.1 eV of the edge.", "The moments are held in their order, which a real crystal may have lost at 300 K. Another order, even of nearly the same energy, can halve or double a heavy mass.", "Values are capped at 50 mₑ. A heavier mass is only rough, and the interpolation's noise can make it far too light.", "The remaining notes are on the crystal's structure and ground state.", "r²SCAN can choose the wrong magnetic order, or give one to a crystal that really has none."], "caution": "Some of these results are doubtful; see the notes after them.", "values": {"electron_mass_mₑ": 8.2, "electron_masses_by_direction_mₑ": {"along b": 2.7, "at 8° from [10−1]": "over 50", "at 22° from [101]": "over 50"}, "electron_density_of_states_mass_mₑ": 15, "effective_density_of_conduction_states_at_300_K_per_cm3": 1.4e+21, "distance_to_the_next_conduction_band_of_its_spin_eV": 0.0, "hole_mass_mₑ": 5.8, "hole_masses_by_direction_mₑ": {"along b": 2.0, "along [101]": "over 50", "at 28° from a": "over 50"}, "hole_density_of_states_mass_mₑ": 8.8, "effective_density_of_valence_states_at_300_K_per_cm3": 6.5e+20, "distance_to_the_next_valence_band_of_its_spin_eV": 0.15}, "structure": {"cell": {"a": 5.007, "b": 6.481, "c": 8.586, "beta": 93.56}, "sites": [["Li", "4f", 0.2197, 0.0066, 0.2908], ["V", "2e", 0.7984, 0.25, 0.1667], ["C", "2e", 0.7305, 0.25, 0.4472], ["As", "2e", 0.2855, 0.25, 0.9167], ["O", "2e", 0.1652, 0.25, 0.0972], ["O", "2e", 0.5333, 0.25, 0.3382], ["O", "2e", 0.6218, 0.25, 0.9426], ["O", "2e", 0.6914, 0.25, 0.5899], ["O", "2e", 0.9669, 0.25, 0.3927], ["O", "4f", 0.1712, 0.0466, 0.8105]], "relaxed_in": "r²SCAN", "starting_structure": "a calculated one from the Materials Project"}, "ground_state": {"method": "r²SCAN", "program": "dft", "energy_above_hull_meV_per_atom": 80, "magnetic_order": "antiferromagnetic"}, "notes_on_the_results": {"notes": ["Electrons: 2.74 mₑ along b, 470 at 8° from [10−1] and 1500 at 22° from [101], with a harmonic mean of 8.17. Their density-of-states mass, with all bands and valleys, is 14.7 mₑ. Two bands of one spin meet at the edge, to within 5 meV.", "Holes: 1.96 mₑ along b, 500 along [101] and 21000 at 28° from a, with a harmonic mean of 5.85. Their density-of-states mass, with all bands and valleys, is 8.77 mₑ. At the edge's own wavevector, the next band of its spin lies 0.23 eV lower. Among the states within 0.1 eV of the edge, that vertical distance falls to about 0.15 eV.", "The gap of these bands, 0.94 eV, is well under HSE06's, 3.18, but HSE06 can overstate the gaps of such compounds, so either may be the nearer.", "The magnetic cell is twice as large as the crystal's primitive cell. That folds the bands, so the next band can be the same one, brought from another wavevector.", "The remaining notes are on the crystal's structure and ground state.", "Without a U, the gap in r²SCAN of a compound with moments on an open d shell can be several times too narrow."], "on_the_method": {"known_error": "We have no test on magnets or on bands as narrow as its electrons' and holes', whose masses depend strongly on the functional, and whose real carriers often hop as small polarons."}}, "run_times": {"this_property": ["r²SCAN single point with band energies, 6 runs (48 atoms, 72 k-points, spin-polarised): from 70 s (bands at 33 k-points) to 5.6 min (bands at 320 k-points) on 16 vCPUs (Intel Xeon), summing to 21 min.", "BoltzTraP2, band interpolation and Boltzmann transport (48 atoms, 12 bands, 383 irreducible k-points): 4 s on 4 vCPUs (Intel Xeon).", "Together these used 5.6 vCPU-hours."]}}